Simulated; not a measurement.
{"formula": "C4H8CuO6", "space_group": "P-1", "property": "orbital make-up of the electronic states", "method": {"name": "r²SCAN+rVV10, with Löwdin's projections of the states", "program": "our DFT code", "known_error": "In our tests on 61 crystals, our DFT code and VASP agreed within 0.05 eV on a centre and 1 point on a share nine times in ten, but another choice of orbitals often changes a share by 10 to 60% of itself, and typically moves a centre by 0.1 eV, or by 0.3 for an early metal's d and 0.7 for a metal's p."}, "notes": ["Our DFT code projects the states on free atoms' orbitals, made orthogonal by Löwdin's method, and our own script averages over energy, so counts and shares are approximate.", "A shell's centre is the mean energy of the middle 80% of its filled states, over all its element's atoms, and its marks are the means around their 10% and 90% points. Its count includes its share of the bonds, so a formally empty shell has one too.", "What a shell has below the lowest energy that is counted, as in the 2s bands of N, O and F, is left out, so its count can be short.", "Energies are from the valence-band top, and states are counted down to −12 eV. A shell may have gaps between its marks, so its centre is a mean and needn't be a level. Weight in a distant band can pull a mark far out, and the centre too.", "The shares of the highest filled and the lowest empty state are means over any states that are degenerate with them. Those within 0.3 eV can differ, since a flatter band nearby can outweigh that state.", "The rest of the states lies in shells that aren't named, such as most elements' outer s, or in no orbital, as between the atoms. Most metals' empty p shells aren't projected on, so their neighbours' counts and shares take in part of that weight.", "The remaining notes are on the crystal's structure and ground state.", "r²SCAN binds monovalent Cu in oxides too weakly against divalent Cu and the metal, by about 0.1 eV for each Cu atom in our test against measurement. So it makes Cu₂O unstable against CuO and Cu, though the real one is stable.", "Without a U, the gap in r²SCAN+rVV10 of a compound with moments on an open d shell can be several times too narrow.", "r²SCAN+rVV10 can choose the wrong magnetic order, or give one to a crystal that really has none."], "structure": {"cell": {"a": 6.358, "b": 7.565, "c": 7.882, "alpha": 75.02, "beta": 74.31, "gamma": 82.56}, "sites": [["Cu", "2i", 0.0752, 0.3515, 0.4565], ["H", "2i", 0.1704, 0.2919, 1.0246], ["H", "2i", 0.2472, 0.7747, 0.7324], ["H", "2i", 0.2162, -0.0068, 0.3637], ["H", "2i", 0.2686, 0.9803, 0.6402], ["H", "2i", 0.3268, 0.4834, 0.9541], ["H", "2i", 0.4085, 0.1177, 0.3409], ["H", "2i", 0.4355, 0.807, -0.0017], ["H", "2i", 0.4672, 0.1149, 0.8461], ["C", "2i", 0.2013, 0.4241, 0.7506], ["C", "2i", 0.2972, 0.3638, 0.9134], ["C", "2i", 0.3156, 0.6689, 0.2687], ["C", "2i", 0.498, 0.7629, 0.1204], ["O", "2i", 0.0975, 0.5804, 0.727], ["O", "2i", 0.176, 0.7665, 0.3605], ["O", "2i", 0.2252, 0.3134, 0.6512], ["O", "2i", 0.2495, 0.1033, 0.3923], ["O", "2i", 0.3137, 0.8831, 0.7341], ["O", "2i", 0.3099, 0.4988, 0.289]], "relaxed_in": "r²SCAN+rVV10", "starting_structure": "a measured one from the Crystallography Open Database"}, "values": {"filled_shells": {"Cu 3d": {"electrons_per_atom": 9.2, "centre_eV": -1.98, "lower_mark_eV": -4.5, "upper_mark_eV": -0.4}, "H 1s": {"electrons_per_atom": 0.5, "centre_eV": -5.83, "lower_mark_eV": -8.4, "upper_mark_eV": -3.0}, "C 2p": {"electrons_per_atom": 2.3, "centre_eV": -5.3, "lower_mark_eV": -7.8, "upper_mark_eV": -2.7}, "O 2p": {"electrons_per_atom": 4.8, "centre_eV": -4.2, "lower_mark_eV": -8.0, "upper_mark_eV": -1.4}}, "shares_within_0.3_eV_of_the_valence_band_top_percent": {"Cu 3d": 54, "O 2p": 37, "C 2p": 4, "H 1s": 1, "the rest": 4}, "shares_within_0.3_eV_of_the_conduction_band_bottom_percent": {"Cu 3d": 62, "O 2p": 29, "C 2p": 4, "the rest": 5}, "shares_of_the_highest_filled_state_percent": {"Cu 3d": 73, "O 2p": 22, "C 2p": 1, "the rest": 4}, "shares_of_the_lowest_empty_state_percent": {"Cu 3d": 63, "O 2p": 28, "C 2p": 4, "the rest": 5}}, "ground_state": {"method": "r²SCAN+rVV10", "program": "our DFT code", "energy_above_hull_meV_per_atom": 92, "magnetic_order": "antiferromagnetic"}, "run_times": {"this_property": ["Our DFT code, r²SCAN+rVV10 single point with density of states (76 atoms, 36 k-points, 288-point k-mesh for the density of states, spin-polarised): 9.3 min on 16 vCPUs (AMD EPYC)."]}}